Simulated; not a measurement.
{"formula": "NbCoRuAl", "space_group": "F-43m", "property": "orbital make-up of the electronic states", "method": {"name": "r²SCAN, with Löwdin's projections of the states", "program": "our DFT code", "known_error": "In our tests on 61 crystals, our DFT code and VASP agreed within 0.05 eV on a centre and 1 point on a share nine times in ten, but another choice of orbitals often changes a share by 10 to 60% of itself, and typically moves a centre by 0.1 eV, or by 0.3 for an early metal's d and 0.7 for a metal's p."}, "notes": ["Our DFT code projects the states on free atoms' orbitals, made orthogonal by Löwdin's method, and our own script averages over energy, so counts and shares are approximate.", "A shell's centre is the mean energy of the middle 80% of its filled states, over all its element's atoms, and its marks are the means around their 10% and 90% points. Its count includes its share of the bonds, so a formally empty shell has one too.", "Energies are from the Fermi level, and states are counted down to −12 eV, or −17 for Nb 4d and Al 3p. A shell may have gaps between its marks, so its centre is a mean and needn't be a level. Weight in a distant band can pull a mark far out, and the centre too.", "Densities of states are of both spins, and are converged to about 5%, except beside narrow peaks and in dips. Those at the Fermi level are averaged over about 0.1 eV, so beside a steep edge they take in its tail.", "The rest of the states lies in shells that aren't named, such as most elements' outer s, or in no orbital, as between the atoms. Most metals' empty p shells aren't projected on, so their neighbours' counts and shares take in part of that weight.", "The remaining notes are on the crystal's structure and ground state.", "r²SCAN puts the magnetic metals Cr, Fe and Co too low in energy beside many of their compounds, so one that has been made can seem unstable, most of all where that element is among its competing phases.", "r²SCAN can give a metal moments that are too large, or that the real one lacks, and can choose the wrong order."], "values": {"filled_shells": {"Nb 4d": {"electrons_per_atom": 4.2, "centre_eV": -3.27, "lower_mark_eV": -5.7, "upper_mark_eV": -1.2}, "Co 3d": {"electrons_per_atom": 7.8, "centre_eV": -2.46, "lower_mark_eV": -4.2, "upper_mark_eV": -1.1}, "Ru 4d": {"electrons_per_atom": 7.4, "centre_eV": -2.97, "lower_mark_eV": -5.0, "upper_mark_eV": -1.3}, "Al 3p": {"electrons_per_atom": 2.3, "centre_eV": -3.65, "lower_mark_eV": -5.9, "upper_mark_eV": -1.1}}, "states_at_the_fermi_level_per_eV_per_atom": 0.34, "mean_states_per_eV_per_atom_in_ranges_from_the_fermi_level": {"−1.5 to 0 eV": 0.66, "−0.3 to 0 eV": 0.31, "0 to 0.3 eV": 0.49, "0 to 1.5 eV": 0.68}, "shares_at_the_fermi_level_percent": {"Nb 4d": 33, "Co 3d": 26, "Ru 4d": 21, "Al 3p": 14, "the rest": 7}, "states_at_the_fermi_level_per_eV_per_atom_of_its_element": {"Nb 4d": 0.45, "Co 3d": 0.35, "Ru 4d": 0.29, "Al 3p": 0.19}}, "structure": {"cell": {"a": 6.071}, "sites": [["Nb", "4a", 0, 0, 0], ["Co", "4c", 0.25, 0.25, 0.25], ["Ru", "4d", 0.75, 0.75, 0.75], ["Al", "4b", 0.5, 0.5, 0.5]], "relaxed_in": "r²SCAN", "starting_structure": "a calculated one from the Open Quantum Materials Database"}, "ground_state": {"method": "r²SCAN", "program": "our DFT code", "energy_above_hull_meV_per_atom": 64, "magnetic_order": "antiferromagnetic"}, "notes_on_the_results": {"notes": ["Within 1.5 eV of the Fermi level the density of states, per eV and atom and averaged over about 0.1 eV, is highest (1.75) at +1.30 eV. Within 1.5 eV of the Fermi level it is lowest (0.090) at +0.70 eV."]}, "run_times": {"this_property": ["Our DFT code, r²SCAN single point with density of states (8 atoms, 384 k-points, 2,475-point k-mesh for the density of states, spin-polarised): 31 s on 16 vCPUs (AMD EPYC)."]}}